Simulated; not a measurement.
{"formula": "MnWO4", "space_group": "P2/c", "property": "how the gap and the moments change with volume and pressure", "method": {"name": "a calculation under pressure, starting from the crystal as relaxed in r²SCAN", "program": "our DFT code", "run_in": "r²SCAN", "as_run": ["Our DFT code calculated the response to pressure, in r²SCAN."], "in_general": "The crystal is held at 2% less and more volume, or 1% if its gap is narrow, with its shape and atoms relaxed, in the ground state's own method and magnetic order. The gap is that method's own, and not a hybrid's. No slope counts where the two sides differ widely, as when another band edge or spin state takes over. Our DFT code or VASP gives each cell's forces, stress, moments and levels. Our DFT code relaxes the atoms, and our own scripts do so for VASP, whose stress they correct for its cutoff. They also choose the cells and take differences."}, "values": {"gap's_slope_with_the_logarithm_of_the_volume_in_eV": 4.54, "gap's_slope_with_pressure_in_meV_per_GPa": -33.0, "least_direct_gap's_slope_with_the_logarithm_of_the_volume_in_eV": 5.04, "growth_of_the_moments_for_1%_more_volume_in_%": 0.18, "bulk_modulus_under_hydrostatic_pressure_in_GPa": 137}, "structure": {"cell": {"a": 4.777, "b": 5.749, "c": 4.981, "beta": 91.04}, "sites": [["Mn", "2e", 0, 0.1802, 0.25], ["W", "2f", 0.5, 0.6802, 0.25], ["O", "4g", 0.2461, 0.1253, 0.6024], ["O", "4g", 0.287, 0.3954, 0.0589]], "relaxed_in": "r²SCAN", "starting_structure": "a measured one from the Crystallography Open Database"}, "notes_on_the_results": {"notes": ["Our DFT code calculated the response to pressure, in r²SCAN.", "Under pressure: with 2% less and more volume (steps of 0.02 in ln V), and the shape and atoms relaxed, in the same magnetic order, the pressure changes by +2.90 and −2.60 GPa, which is a bulk modulus of 137 GPa. Each 1% of volume changes a by 0.36%, b by 0.45% and c by 0.20%.", "The r²SCAN gap changes by −88 meV when squeezed and by +94 meV when stretched, so dE/d ln V is 4.54 eV and dE/dP is −33.0 meV per GPa.", "The least direct gap changes by −99 meV when squeezed and by +102 meV when stretched, so its dE/d ln V is 5.04 eV and its dE/dP is −36.7 meV per GPa.", "The integral of the spin density's size, which is 0.80 μB per atom, changes by −0.38% when squeezed and by +0.36% when stretched, so d ln m/d ln V is 0.18."]}, "run_times": {"this_calculation": ["Our DFT code, r²SCAN relaxation in a fixed cell, 7 runs (24 atoms, 144 k-points, spin-polarised): from 49 s (4 steps) to 3.7 min (6 steps) on 16 vCPUs, summing to 12 min.", "Our DFT code, r²SCAN single point with band energies, 3 runs (24 atoms, 144 k-points, spin-polarised): from 34 s to 98 s (both of those: bands at 46 k-points) on 16 vCPUs (Intel Xeon), summing to 3.5 min.", "Together these used 4.2 vCPU-hours."]}}